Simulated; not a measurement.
{"formula": "Bi3GaSe6", "space_group": "Cmc2_1", "property": "effective masses", "method": {"name": "r²SCAN+rVV10 without spin–orbit coupling or phonons, as the bare bands' conductivity masses, averaged over each edge's carriers at 300 K", "program": "The DFT code and BoltzTraP2 26.3.1", "known_error": "Without spin–orbit coupling, masses in compounds of Tl, Pb, Bi, Po or At can be far off, and in our tests on two lead chalcogenides were about four times the measured ones or more."}, "notes": ["A carrier's mass is the harmonic mean over directions.", "The distance to the next band is the least at one k-point, among the states within 0.1 eV of the edge.", "Spin–orbit coupling on its heavy atoms can change the masses markedly.", "Coordinates of k are in the reciprocal axes of the conventional cell.", "The remaining notes are on the crystal's structure and ground state.", "Without spin–orbit coupling, the gap in r²SCAN+rVV10 of a compound of Pb, Bi or Po can be far wider than the real one, as it is in PbTe and Bi₂Te₃.", "With spin–orbit coupling a gap in r²SCAN+rVV10 is usually too narrow, so it needn't be nearer the real one than the gap without."], "caution": "The crystal's structure or ground state is in some doubt; see the notes after the results.", "values": {"electron_mass_mₑ": 0.31, "electron_masses_by_direction_mₑ": {"along a": 0.2, "along b": 0.28, "along c": 0.93}, "electron_density_of_states_mass_mₑ": 0.6, "effective_density_of_conduction_states_at_300_K_per_cm3": 1.2e+19, "conduction_bottom_at": "zone-boundary point k = (0, 0, 0.5)", "distance_to_the_next_conduction_band_eV": 0.0, "hole_mass_mₑ": 1.1, "hole_masses_by_direction_mₑ": {"along c": 0.49, "along a": 2.5, "along b": 4.8}, "hole_density_of_states_mass_mₑ": 1.5, "effective_density_of_valence_states_at_300_K_per_cm3": 4.4e+19, "valence_top_at": "zone-boundary point k = (0, 1, 0)", "distance_to_the_next_valence_band_eV": 0.05}, "structure": {"cell": {"a": 11.461, "b": 14.16, "c": 6.835}, "sites": [["Bi", "4a", 0, 0.0991, 0], ["Bi", "8b", 0.1847, 0.3983, 0.0985], ["Ga", "4a", 0, 0.3018, 0.6355], ["Se", "4a", 0, 0.279, 0.2915], ["Se", "4a", 0, 0.457, 0.7812], ["Se", "8b", 0.1624, 0.0324, 0.3011], ["Se", "8b", 0.1654, 0.2338, 0.8074]], "relaxed_in": "r²SCAN+rVV10", "starting_structure": "a calculated one from the Alexandria database"}, "ground_state": {"method": "r²SCAN+rVV10", "program": "dft", "energy_above_hull_meV_per_atom": 62, "magnetic_order": "none"}, "notes_on_the_results": {"notes": ["Two bands meet at the conduction bottom, to within 5 meV.", "The remaining notes are on the crystal's structure and ground state.", "The ground state's band edges weren't searched for again with spin–orbit coupling, so its gap with that may be too wide."]}, "run_times": {"this_property": ["r²SCAN+rVV10 single point with band energies, 6 runs (20 atoms, 16 k-points): from 10 s (bands at 24 k-points) to 3.5 min (bands at 320 k-points) on 16 vCPUs, summing to 15 min.", "r²SCAN+rVV10 single point with band energies (20 atoms, 16 k-points, bands at 1 k-point): 22 s on 4 vCPUs (Intel Xeon).", "BoltzTraP2, band interpolation and Boltzmann transport (20 atoms, 11 bands, 646 irreducible k-points): 15 s on 4 vCPUs (AMD EPYC).", "Together these used 4.0 vCPU-hours."]}}